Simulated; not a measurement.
{"material": "amorphous As₃₉Ge₃₀Te₃₁", "nominal_atomic_percent": {"As": 39.0, "Ge": 30.0, "Te": 31.0}, "how_its_cells_were_made": "A learned potential (a NEP) cooled 6 melts of about 100 atoms (starting temperature 1200 K) at 0.7 K/ps, under 0.3 GPa, and another, PET-MAD, annealed them. VASP, in r²SCAN+rVV10 without spin, then relaxed each glass's atoms and volume at 0 K. The melts were cooled under a load, which was chosen to bring six trial glasses near their measured densities. So fast a quench leaves more disorder than a real glass has, and the composition may really crystallise or unmix.", "cell": "Number 2 of 6. One cell's values scatter about the glass's.", "atoms_in_the_cell": {"As": 40, "Ge": 31, "Te": 32}, "structure": {"method": "A learned potential's quench, last relaxed in r²SCAN+rVV10 by our DFT code.", "cubic_cell_side_angstrom": 14.438, "positions_angstrom": {"As": [[1.35, 9.7, 3.17], [5.1, 8.41, 1.81], [9.7, 12.02, 7.77], [6.34, 0.24, 6.4], [2.04, 11.71, 14.17], [10.64, 9.91, 5.16], [2.03, 9.45, 11.03], [8.99, 10.68, 1.34], [3.24, 2.97, 6.9], [1.6, 11.38, 5.0], [9.35, 9.02, 10.24], [8.19, 7.75, 13.19], [4.63, 7.04, 12.19], [8.12, 10.25, 8.41], [10.78, 14.28, 14.33], [2.38, 0.95, 5.75], [6.41, 4.46, 9.87], [3.61, 8.01, 14.26], [2.87, 5.85, 0.78], [10.59, 8.82, 1.72], [10.06, 10.87, 11.7], [5.43, 10.77, 1.63], [2.47, 3.75, 12.3], [8.79, 7.68, 2.88], [6.61, 3.5, 7.59], [0.53, 5.75, 14.39], [14.17, 9.78, 10.28], [11.85, 1.26, 8.86], [1.46, 1.61, 9.83], [13.54, 7.62, 9.33], [13.45, 0.42, 3.76], [12.69, 2.22, 2.2], [2.91, 13.0, 3.6], [5.05, 1.64, 8.0], [14.19, 8.13, 0.09], [11.7, 10.67, 7.25], [11.11, 0.14, 10.93], [10.36, 1.5, 1.73], [0.78, 5.46, 11.98], [4.31, 4.88, 13.4]], "Ge": [[1.25, 0.26, 7.82], [8.69, 3.52, 10.28], [0.74, 6.02, 5.37], [1.61, 9.37, 13.48], [11.33, 8.68, 8.79], [5.03, 6.94, 7.23], [12.08, 3.85, 4.04], [7.2, 7.44, 1.0], [9.7, 12.75, 10.11], [1.74, 1.71, 1.3], [0.08, 12.64, 0.82], [4.56, 13.86, 0.15], [1.76, 13.98, 11.45], [3.4, 3.45, 9.96], [5.64, 12.28, 10.77], [9.15, 5.29, 2.42], [13.19, 14.09, 13.84], [3.02, 11.14, 1.93], [2.43, 7.04, 11.1], [8.72, 8.86, 6.42], [3.79, 10.14, 5.36], [10.75, 12.42, 1.51], [4.79, 11.8, 8.35], [5.03, 12.59, 5.87], [1.01, 14.14, 2.49], [0.44, 2.07, 4.83], [10.55, 7.58, 14.01], [7.32, 13.91, 3.12], [11.87, 7.76, 5.49], [8.32, 10.25, 13.41], [8.71, 4.82, 13.12]], "Te": [[2.47, 5.75, 8.83], [3.69, 9.35, 7.96], [6.95, 6.91, 9.19], [13.22, 13.89, 7.56], [2.66, 7.58, 4.16], [4.25, 2.0, 0.89], [9.94, 14.03, 3.6], [10.88, 5.0, 0.41], [10.5, 5.21, 10.95], [8.31, 2.21, 12.5], [6.05, 1.54, 4.14], [12.92, 11.08, 2.12], [4.49, 0.06, 11.89], [9.01, 2.35, 7.97], [9.53, 3.84, 4.53], [0.32, 1.71, 13.48], [13.17, 3.38, 6.35], [12.61, 8.45, 12.42], [7.45, 13.98, 9.88], [7.28, 14.06, 0.52], [14.18, 8.25, 6.74], [6.81, 4.83, 1.4], [4.37, 4.42, 5.12], [13.64, 2.85, 10.02], [5.76, 10.88, 13.21], [2.2, 12.51, 8.9], [6.59, 8.0, 5.26], [7.23, 11.69, 4.57], [1.34, 3.73, 3.0], [13.14, 13.03, 11.46], [13.06, 6.37, 3.51], [10.16, 6.72, 7.35]]}}, "density": {"method": "The volume that VASP's r²SCAN+rVV10 gave after the learned potential's quench.", "known_error": "It was about 4% under the measured density in 32 chalcogenide glasses and films.", "g_per_cm3": 5.15}, "thermal_conductivity": {"method": "Calculated by the harmonic theory of Allen and Feldman, in r²SCAN+rVV10 without spin, by our plane-wave PAW DFT code. That relaxed the cell's atoms again at its volume, to 0.003 eV/Å, and found its force constants by perturbation theory, at 300 eV and Γ. They were interpolated to 4×4×4 wavevectors. The long-ranged forces of the Born charges are left out in this cell, where the filled and empty levels at that k-point, which may be a defect's, lie within 0.5 eV, and the levels there are smeared by 0.05 eV. A mode's diffusivity sums its couplings to the others by the heat flux, and we gave that sum's delta function a Gaussian's standard deviation of 0.39 meV, which is four spacings of the lower half of the modes. The modes have Bose–Einstein statistics, and the structure is frozen at every temperature. Anharmonicity, the long free paths of sound waves, any electrons' heat and a film's interfaces are left out.", "known_error": "It usually reads low, and it failed its check on changes. For about 35 chalcogenide glasses and films at room temperature, it gave a median of about 0.75 of the measured value, and 0.6 to 1.15 for eight in ten. Most bulk selenides read about 0.7, as did Ge₂Sb₂Te₅, the best-measured film, while one laboratory's films and two Te-rich glasses mostly read high. It followed the changes among bulk Ge–Ga–Se glasses, but among like tellurides it did worse than assuming none. Other temperatures are unchecked, and many such glasses soften or crystallise below 600 K.", "at_300_k_w_per_m_k": 0.142, "along_x_y_and_z_at_300_k_w_per_m_k": [0.153, 0.136, 0.137], "by_temperature_w_per_m_k": {"100 K": 0.13, "150 K": 0.137, "200 K": 0.14, "250 K": 0.141, "300 K": 0.142, "400 K": 0.143, "500 K": 0.143, "600 K": 0.143}}, "run_times": ["r²SCAN+rVV10 relaxation, perturbation theory and Allen–Feldman sums in our DFT code (103 atoms): 1,074 s on 16 vCPUs (AMD EPYC)."]}